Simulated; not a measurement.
{"formula": "NH4Eu(SO4)2", "space_group": "P2_1/c", "property": "Bader charges", "method": {"name": "r²SCAN+rVV10, with Bader's analysis of the density", "program": "our DFT code", "known_error": "In our tests on over 100 crystals, our DFT code's and VASP's mean charges of an element differed by 0.01 e in the median, and by about 0.3 e at most, in perchlorates, where our DFT code's match a calculation with all the electrons."}, "notes": ["A Bader charge is not an oxidation state: in a salt it's usually smaller, and in an alloy it also counts how the atoms share the space.", "Our own script averages the atoms' charges, and gives any maximum of the density on a bond between two like atoms of a non-metal or metalloid to those atoms.", "The remaining notes are on the crystal's structure and ground state.", "r²SCAN puts Eu's filled 4f levels too high, which narrows the gap of a compound of divalent Eu or closes it, and its volume can be 5% too small. It also binds trivalent Eu too weakly, by about 0.6 eV for each Eu atom beyond its usual error, in our test against measurement.", "Beside the open 4f shell of trivalent Ce, Eu or Yb, the gap in r²SCAN+rVV10 usually opens at the 4f levels, and was 4 to 8 times too narrow in our tests on five oxides.", "r²SCAN+rVV10 can choose the wrong magnetic order, or give one to a crystal that really has none."], "caution": "The crystal's structure or ground state is in some doubt; see the notes after the results.", "values": {"mean_charges_e": {"N": -1.16, "H": 0.51, "Eu": 2.23, "S": 4.08, "O": -1.41}, "mean_basin_volumes_Å3": {"N": 14.4, "H": 2.5, "Eu": 14.5, "S": 3.5, "O": 14.8}}, "structure": {"cell": {"a": 8.694, "b": 7.09, "c": 10.661, "beta": 91.76}, "sites": [["N", "4e", 0.0695, 0.1483, 0.3408], ["H", "4e", 0.0174, 0.6018, 0.1047], ["H", "4e", 0.0322, 0.138, 0.2487], ["H", "4e", 0.0927, 0.2133, 0.8631], ["H", "4e", 0.1653, 0.0667, 0.3549], ["Eu", "4e", 0.4458, 0.6719, 0.6519], ["S", "4e", 0.2317, 0.6655, 0.4165], ["S", "4e", 0.3212, 0.1681, 0.6117], ["O", "4e", 0.1031, 0.5467, 0.3777], ["O", "4e", 0.1556, 0.1537, 0.6067], ["O", "4e", 0.2078, 0.7383, 0.0382], ["O", "4e", 0.2658, 0.6918, 0.8195], ["O", "4e", 0.3716, 0.1619, 0.188], ["O", "4e", 0.3728, 0.549, 0.4449], ["O", "4e", 0.3857, 0.1697, 0.4857], ["O", "4e", 0.3968, 0.01, 0.6854]], "relaxed_in": "r²SCAN+rVV10", "starting_structure": "a measured one from the Crystallography Open Database"}, "ground_state": {"method": "r²SCAN+rVV10", "program": "our DFT code", "energy_above_hull_meV_per_atom": 0, "magnetic_order": "ferromagnetic", "kind_of_order_is_decided_in_this_method": false}, "notes_on_the_results": {"notes": ["The remaining notes are on the crystal's structure and ground state.", "Its Eu has a moment of about 6 μB, which marks it as trivalent, or nearly so. The real trivalent ion has no moment in its ground state, since its orbital moment, which is left out here, cancels its spin. r²SCAN+rVV10 also puts its one empty majority-spin 4f level at or just above the Fermi level, which closes any real gap or makes it far too narrow.", "The magnetic order is undecided, since the lowest states are too close to rank with confidence."]}, "run_times": {"this_property": ["Our DFT code, r²SCAN+rVV10 single point with Bader charges (64 atoms, 72 k-points, spin-polarised): 4.2 min on 16 vCPUs (AMD EPYC)."]}}